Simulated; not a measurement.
{"formula": "Sr2LaAl2Sb4", "space_group": "C2/m", "property": "relaxed structure and formation energy", "method": {"name": "r²SCAN+rVV10", "program": "dft"}, "notes": ["A learned potential took the relaxation's first steps, and DFT finished it. No distortion of lower symmetry was looked for, except any that an order of spins or orbitals brings, so the crystal may be unstable against one.", "The values with spin–orbit coupling rest on a further run, with no atom moved. All the others leave it out.", "The hull is built from a list of measured and predicted phases of these elements, in the same method. Most of those were relaxed by a learned potential and then loosely by DFT, which in a few left the potential's cell as it was.", "The states at the Fermi level are averaged over about 0.1 eV.", "A label such as Sb1 counts that element's sites, in the structure's order.", "Our list of phases has no other structure of this formula, so none was compared."], "structure": {"cell": {"a": 16.375, "b": 4.554, "c": 7.901, "beta": 108.96}, "sites": [["Sr", "4i", 0.1282, 0, 0.5572], ["La", "2a", 0, 0, 0], ["Al", "4i", 0.3252, 0, 0.0056], ["Sb", "4i", 0.2134, 0, 0.2048], ["Sb", "4i", 0.4779, 0, 0.2701]], "relaxed_in": "r²SCAN+rVV10", "before_relaxation": {"source": "a calculated one from the Alexandria database", "space_group": "C2/m", "cell": {"a": 16.373, "b": 4.529, "c": 8.012, "beta": 107.68}, "sites": [["Sr", "4i", 0.1292, 0, 0.5576], ["La", "2a", 0, 0, 0], ["Al", "4i", 0.3303, 0, 0.0131], ["Sb", "4i", 0.2123, 0, 0.2027], ["Sb", "4i", 0.4823, 0, 0.2765]]}}, "values": {"formation_energy_eV_per_atom": -0.852, "energy_above_hull_meV_per_atom": 99, "cohesive_energy_eV_per_atom": 3.83, "band_gap_eV": 0.0, "states_at_fermi_level_per_eV_per_atom": 0.4, "unenhanced_sommerfeld_coefficient_mJ_per_K2_per_mol_of_atoms": 0.94, "density_g_per_cm3": 5.1, "volume_Å3_per_atom": 30.96, "magnetic_order": "none", "formation_energy_with_spin_orbit_eV_per_atom": -0.852, "band_gap_with_spin_orbit_eV": 0.0, "states_at_fermi_level_with_spin_orbit_per_eV_per_atom": 0.4, "dimensions_of_bonding": 3, "is_polar": false, "nearest_neighbours_Å": {"Al–Sb": 2.69, "La–Sb": 3.22, "Sr–Sb": 3.41}, "neighbours": {"Sr": "7 Sb (2 at 3.41, 3 at 3.50 and 2 at 3.57 Å)", "La": "6 Sb (4 at 3.22 and 2 at 3.34 Å) and 4 Al at 3.67 Å", "Al": "4 Sb (1 at 2.69, 2 at 2.77 and 1 at 2.78 Å), 2 Al at 3.33 Å and 2 La at 3.67 Å", "Sb1": "3 Al (2 at 2.77 and 1 at 2.78 Å), 1 La at 3.34 Å and 3 Sr at 3.50 Å", "Sb2": "1 Al at 2.69 Å, 2 La at 3.22 Å, 4 Sr (2 at 3.41 and 2 at 3.57 Å) and 1 Sb at 3.47 Å"}, "shortest_distances_of_other_pairs_Å": {"Sr–Al": 3.94, "Sr–Sr": 4.0}, "lowest_mixture_of_other_formulas": [{"formula": "Sr3Al2Sb4", "space_group": "C2/c", "share_of_atoms": 0.667, "formation_energy_eV_per_atom": -0.893, "structure_is_by_analogy": true}, {"formula": "LaSb", "space_group": "Fm-3m", "share_of_atoms": 0.222, "formation_energy_eV_per_atom": -1.52, "structure_is_from": "the Materials Project"}, {"formula": "AlSb", "space_group": "F-43m", "share_of_atoms": 0.074, "formation_energy_eV_per_atom": -0.238, "structure_is_from": "the Materials Project"}, {"formula": "Al", "share_of_atoms": 0.037}], "energy_above_that_mixture_meV_per_atom": 99}, "notes_on_the_results": {"notes": ["The formation energy is relative to fcc Sr (ferromagnetic in r²SCAN+rVV10, unlike the real metal; the moments lower that metal by about 8 meV per Sr atom), double hcp La, fcc Al and rhombohedral Sb.", "No moments survive from a start with parallel spins."], "on_the_method": {"known_error": "On compounds with a large volume per atom in our tests, it missed measured formation enthalpies by 0.06 eV per atom and volumes by 1.7% on average. Its competing phases and elements may have used any of our builds. Put on one zero, their energies agreed within 0.13 meV per atom in nine of ten, but about one magnetic run in fifty ended in another state."}}, "run_times": {"relaxation_and_ground_state": ["The learned potential PET-MAD, first guess at the structure, which DFT may not use (9 atoms): 13 s on 4 vCPUs (AMD EPYC).", "r²SCAN+rVV10 single point, 2 runs (9 atoms): 14 s (36 k-points, spin-polarised) and 16 s (135 k-points, light settings) on 4 vCPUs (AMD EPYC).", "r²SCAN+rVV10 single point, 2 runs (9 atoms): 11 s (384 k-points) and 13 s (135 k-points, spin-polarised, light settings) on 16 vCPUs (AMD EPYC).", "r²SCAN+rVV10 relaxation (9 atoms, 144 k-points, 7 steps): 20 s on 16 vCPUs (AMD EPYC).", "r²SCAN+rVV10 single point with band energies (9 atoms, 160 k-points, bands at 278 k-points): 18 s on 16 vCPUs (AMD EPYC).", "r²SCAN+rVV10 single point with density of states (9 atoms, 80 k-points, 640-point k-mesh for the density of states): 11 s on 16 vCPUs (Intel Xeon).", "r²SCAN+rVV10+SOC single point with density of states (9 atoms, 80 k-points, 640-point k-mesh for the density of states): 39 s on 16 vCPUs (AMD EPYC).", "Together these used 33 vCPU-minutes."]}}